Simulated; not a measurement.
{"formula": "GaHfCl5", "space_group": "C2/c", "property": "refractive index and optical absorption", "method": {"name": "r²SCAN+rVV10 by independent particles, moved to HSE06's gap, without excitons, local fields, phonons or spin–orbit coupling", "program": "dft", "known_error": "In our tests on 54 crystals with direct gaps over 1.2 eV, it missed the refractive index measured below the gap by 3% on average, while Abbe numbers were about a quarter too high, and absorption near the edge was often only half the measured."}, "notes": ["The onsets share the error of HSE06's gap. In our tests on 31 oxides and halides of Zn, Cd, Ga, In, Ge, Sn or Sb, HSE06's gap was nearly always narrower than the measured one, by 0.55 eV on average.", "The remaining notes are on the crystal's structure and ground state.", "The gap of a halide in r²SCAN+rVV10 is typically 25 to 35% too narrow, by our tests."], "caution": "Some of these results are doubtful; see the notes after them.", "values": {"refractive_index_at_long_wavelengths": 1.96, "electronic_permittivity": 3.84, "refractive_index_at_589_nm": 2.04, "refractive_index_at_589_nm_by_polarisation": {"at 13° from c": 1.95, "at 36° from a": 2.07, "along b": 2.08}, "birefringence_at_long_wavelengths": 0.103, "birefringence_at_589_nm": 0.125, "abbe_number": 17, "onset_of_direct_absorption_at_1_per_μm_eV": 3.71, "onset_above_band_gap_eV": 0.14, "onset_of_direct_absorption_at_10_per_μm_eV": 3.88, "direct_absorption_at_589_nm_per_μm": 0, "efficiency_of_an_ideal_solar_cell_0.5_μm_thick_by_direct_absorption_percent": 0.5}, "structure": {"cell": {"a": 11.208, "b": 8.031, "c": 9.608, "beta": 113.25}, "sites": [["Ga", "4e", 0, 0.4928, 0.25], ["Hf", "4a", 0, 0, 0], ["Cl", "4e", 0, 0.0963, 0.25], ["Cl", "8f", 0.0873, 0.2728, 0.9822], ["Cl", "8f", 0.2156, 0.1081, 0.6294]], "relaxed_in": "r²SCAN+rVV10", "starting_structure": "a calculated one from the Alexandria database"}, "ground_state": {"method": "r²SCAN+rVV10", "program": "dft", "energy_above_hull_meV_per_atom": 98, "magnetic_order": "none"}, "notes_on_the_results": {"notes": ["Every transition is moved up by 0.68 eV, which makes the least direct gap 3.70 eV, as in HSE06. The band gap in HSE06 is 3.57 eV, and without phonons nothing is absorbed between the two.", "The transition across r²SCAN+rVV10's least direct gap, at Γ, is weak: its Kane energy 2|p|²/m is 0.21 eV, as a mean over polarisations. The first transition at that point whose mean Kane energy is 1 eV or more lies 1.37 eV higher.", "The polarisations' onsets lie close together: their spread, from where one reaches 1 per μm to where all do, is 0.05 eV.", "Up to 11 eV, the mean ε₂, smoothed by 0.1 eV, has peaks of 2.9 at 4.5 eV and 6.7 at 5.8 eV.", "Spin–orbit coupling, which is left out, narrows the least direct gap by 0.07 eV, and may move the onsets by as much."]}, "run_times": {"this_property": ["HSE06 single point with band energies (14 atoms, 30 k-points, bands at 5 k-points): 16 s on 16 vCPUs (AMD EPYC).", "r²SCAN+rVV10 single point with independent-particle optics (14 atoms, 48 k-points, 155 bands, k·p interpolation between the k-points): 2.1 min on 4 vCPUs (Intel Xeon).", "r²SCAN+rVV10 single point with independent-particle optics (14 atoms, 48 k-points, 1 k-point for the optics, 41 empty bands): 73 s on 4 vCPUs (Intel Xeon).", "Together these used 18 vCPU-minutes."]}}